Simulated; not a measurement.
{"formula": "Ba3In2GeSi", "space_group": "Imm2", "property": "electric field gradients and quadrupole couplings", "method": {"name": "r²SCAN", "program": "dft", "known_error": "In our tests on 74 crystals, 83 quadrupole couplings of various elements lay typically 10% from the measured ones, and within 25% four times in five, though small ones can be far off."}, "notes": ["The gradients are for atoms at rest. Vzz is the tensor's principal value of largest size. A coupling is the size of eQVzz/h, for the isotope's tabulated quadrupole moment Q (Stone, IAEA, INDC(NDS)-0833, 2021). A site's number counts its element's sites in the structure's order.", "Spin–orbit coupling is left out, which can move the gradients at and beside In. In our tests it moved some heavy elements' by next to nothing, and Bi's in Bi₂Se₃ by over half.", "At Ba1, Ba2, Ba3, Ge and Si, a coarser mesh of k-points may change the gradient by up to a quarter, or by 0.04 × 10²¹ V/m² where it is small."], "caution": "Some of these results are doubtful; see the notes after them.", "structure": {"cell": {"a": 4.492, "b": 5.172, "c": 20.706}, "sites": [["Ba", "2a", 0, 0, 0], ["Ba", "2a", 0, 0, 0.3715], ["Ba", "2b", 0, 0.5, 0.685], ["In", "2b", 0, 0.5, 0.1172], ["In", "2b", 0, 0.5, 0.2528], ["Ge", "2a", 0, 0, 0.8282], ["Si", "2a", 0, 0, 0.545]], "relaxed_in": "r²SCAN", "starting_structure": "a calculated one from the Open Quantum Materials Database"}, "values": {"sites": {"Ba1": {"Vzz_1e21_V_per_m2": 0.56, "asymmetry": 0.04, "isotope": "137Ba", "quadrupole_coupling_size_MHz": 3.22, "highest_NQR_line_MHz": 1.61}, "Ba2": {"Vzz_1e21_V_per_m2": 0.64, "asymmetry": 0.57, "isotope": "137Ba", "quadrupole_coupling_size_MHz": 3.67, "highest_NQR_line_MHz": 1.93}, "Ba3": {"Vzz_1e21_V_per_m2": -6.2, "asymmetry": 0.65, "isotope": "137Ba", "quadrupole_coupling_size_MHz": 35.4, "highest_NQR_line_MHz": 18.9}, "In1": {"Vzz_1e21_V_per_m2": 2.8, "asymmetry": 0.34, "Vzz_axis": "along b", "isotope": "115In", "quadrupole_coupling_size_MHz": 52.3, "highest_NQR_line_MHz": 8.64}, "In2": {"Vzz_1e21_V_per_m2": -2.93, "asymmetry": 0.71, "Vzz_axis": "along c (towards a neighbouring In)", "isotope": "115In", "quadrupole_coupling_size_MHz": 54.7, "highest_NQR_line_MHz": 8.73}, "Ge": {"Vzz_1e21_V_per_m2": -5.22, "asymmetry": 0.61, "isotope": "73Ge", "quadrupole_coupling_size_MHz": 24.7, "highest_NQR_line_MHz": 3.99}, "Si": {"Vzz_1e21_V_per_m2": -1.9, "asymmetry": 0.85}}}, "ground_state": {"method": "r²SCAN", "program": "dft", "energy_above_hull_meV_per_atom": 47, "magnetic_order": "none"}, "notes_on_the_results": {"notes": ["By Löwdin's projections, In1's p orbital along the axis of Vzz holds 0.79 electrons, and the two across it 0.70 each on average; In2's p orbital along the axis of Vzz holds 0.71 electrons, and the two across it 0.71 each on average. These counts move charge from anions to cations, so they compare only between sites with like neighbours, and to about 0.03 electron. In our tests an imbalance of under 0.2 electron followed the gradient poorly.", "Where the asymmetry is near 1, Vzz's sign and axis say little."]}, "run_times": {"this_property": ["r²SCAN single point with electric field gradients, 2 runs (7 atoms): 16 s (784 k-points) and 27 s (1,600 k-points) on 16 vCPUs (AMD EPYC).", "r²SCAN single point (7 atoms, 400 k-points): 34 s on 4 vCPUs (AMD EPYC).", "Together these used 14 vCPU-minutes."]}}